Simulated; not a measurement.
{"subject": "Segregation of S in place of Ru to the Σ3 (112)[1-10] symmetric tilt boundary of RuAl (CsCl type)", "series": ["Guests in place of Ru at the Σ3 (112)[1-10] symmetric tilt boundary of RuAl (CsCl type), in which the guest changes", "S in place of Ru at the grain boundaries of RuAl (CsCl type), in which the boundary changes"], "method": "Plane-wave PAW r²SCAN in our DFT code, at a cutoff of 450 eV, with no spin–orbit coupling, zero-point energy or entropy. The periodic cell has 176 sites and one guest for every 0.87 nm² of the boundary, 9.9 Å from its images. Its size is fixed, and its second boundary, whose atoms are held, is 13.5 Å away. The learned potential PET-MAD proposed forms at the boundary from 30 starts. r²SCAN relaxed 5 of those forms, mostly the likeliest to be lowest. The perfect crystal, in a cell of 128 sites, was searched likewise. Throughout, the perfect crystal included, the guest replaces one Ru atom. It may prefer another sort of site, which isn't compared here. A guest beside a vacancy wasn't tried, and a large one may lie lower there. Relaxations ran to 0.015 eV/Å, looser than the program's default, on 4 k-points with a Gaussian smearing of 0.25 eV. Each energy is a single point on 24 k-points, at a smearing of 0.15 eV, with a search for lower electronic states, extrapolated to no smearing. In those the program solves a few k-points and interpolates to the rest, which isn't its default, and the search's trials take a coarser mesh. The other cells' meshes are about as dense. The other methods are such single points on r²SCAN's lowest structures, scaled to their own volume of RuAl: PBEsol (360 eV, lengths × 0.9975) and RPBE (360 eV, lengths × 1.0131). Neighbours are an element's atoms up to 1.25 times as far as its nearest. A segregation energy is a form's energy less that of the guest's lowest form in the perfect crystal, so a negative one means that the boundary binds it. Whether the guest would dissolve or precipitate isn't tested.", "known_errors": "In our tests on 6 cases in conducting compounds, twice the area moved the lowest segregation energy by 0.03 eV on average (3% of the mean size, and at most 0.05 eV), and the change in the work of separation by 0.02 eV on average (2% of the mean size, and at most 0.03 eV). Harder searches on other potentials found a form over 0.05 eV lower, in the bulk or at the boundary, in 1 of 20 random cases, and on the faces in 1 of 20. The wider cells were of NiAl, RuAl and TiN, the searches were in those, ZrN and TaN, and neither had a silicide or an antisite.", "lab_check": "Too few measurements could be compared to pass or fail our segregation energies in conducting compounds. Against the only one, a loosely measured free energy in NiAl, r²SCAN bound the guest too strongly, by 438% of the measured size.", "clean_boundary": {"method": "r²SCAN", "crystal": "CsCl type", "sigma": 3, "disorientation_deg": 60.0, "energy_J_m2": 0.633, "excess_volume_A": 0.14, "work_of_separation_J_m2": 4.86, "roomiest_hole_radius_A": 1.87, "roomiest_hole_radius_in_the_bulk_A": 1.67, "repeat_in_coincidence_cells": 1, "found_by": "A search of 1,492 trials on interatomic potentials, ranked by the learned PET-MAD, varied the grains' slide, the boundary's number of atoms and its repeat, at the crystal's composition. r²SCAN relaxed the lowest candidates, and this is the lowest of those that ended soundly, or the simplest that ties with it."}, "doubts": ["Some of these results are doubtful; see the notes after them."], "in_the_perfect_crystal": [{"form": "in place of Ru", "r²SCAN": {"site_without_the_guest": {"neighbours": "8 Al at a mean 2.58 Å and 6 Ru at a mean 2.98 Å", "Voronoi_volume_A3": 13.3}, "guest_off_that_site_A": 0.57, "guest_to_neighbours_A": {"Al": [2.34, 2.62, 2.62, 2.62, 2.91, 2.91, 2.92], "Ru": [2.57, 2.58, 2.58]}, "guest_Voronoi_volume_A3": 14.4, "largest_move_of_the_host_A": 0.32, "guest_Bader_charge_e": -1.23}}], "at_the_boundary": [{"form": "in place of Ru, 1.3 Å from the plane", "such_places_per_nm2": 9.18, "r²SCAN": {"site_without_the_guest": {"neighbours": "6 Ru at a mean 2.89 Å and 7 Al at a mean 2.62 Å", "Voronoi_volume_A3": 13.6}, "guest_off_that_site_A": 0.58, "guest_to_neighbours_A": {"Ru": [2.34, 2.44, 2.54], "Al": [2.42, 2.46, 2.67, 2.79, 2.92]}, "guest_Voronoi_volume_A3": 14.2, "largest_move_of_the_host_A": 0.27, "guest_Bader_charge_e": -1.16, "segregation_energy_eV": -0.97}}, {"form": "in place of Ru, on the plane (the roomiest site)", "such_places_per_nm2": 4.59, "r²SCAN": {"site_without_the_guest": {"neighbours": "8 Al at a mean 2.64 Å and 6 Ru at a mean 2.98 Å", "Voronoi_volume_A3": 14.0}, "guest_off_that_site_A": 0.72, "guest_to_neighbours_A": {"Ru": [2.36, 2.36], "Al": [2.48, 2.49, 2.5, 2.74, 2.74, 2.98]}, "guest_Voronoi_volume_A3": 14.7, "largest_move_of_the_host_A": 0.15, "guest_Bader_charge_e": -1.29, "segregation_energy_eV": -0.57}}, {"form": "in place of Ru, 2.6 Å from the plane (the tightest site)", "such_places_per_nm2": 9.18, "r²SCAN": {"site_without_the_guest": {"neighbours": "8 Al at a mean 2.58 Å and 6 Ru at a mean 3.01 Å", "Voronoi_volume_A3": 13.3}, "guest_off_that_site_A": 0.64, "guest_to_neighbours_A": {"Al": [2.31, 2.58, 2.59, 2.75, 2.87], "Ru": [2.47, 2.5, 2.51]}, "guest_Voronoi_volume_A3": 13.9, "largest_move_of_the_host_A": 0.35, "guest_Bader_charge_e": -1.19, "segregation_energy_eV": 0.21}}], "lowest_form": {"segregation_energy_eV": {"r²SCAN": -0.97, "PBEsol": -1.0, "RPBE": -0.91}, "agreement": "The methods agree on the sign. In r²SCAN, PBEsol and RPBE the boundary binds the guest. They span 0.09 eV, or 9% of the largest.", "second_code": "On the same structures and the relaxations' k-points, VASP's r²SCAN differs from our DFT code's by -0.004 eV, or 0.4% of the value."}, "cohesion": {"method": "The cell is parted at the weakest cut that was found for the clean boundary (others may be as weak) by 13 Å of vacuum, with a dipole correction, and relaxed. The change in the work of separation is the guest's energy on the faces less that in its lowest form at the boundary (Rice and Wang's measure), so a positive one strengthens it and a negative one embrittles it. This is ideal brittle parting, with no plasticity, and it matters only as far as the guest gathers there. r²SCAN relaxed 3 of the potential's forms on the faces.", "lab_check": "Too few measurements could be compared to pass or fail our changes to cohesion in conducting compounds. r²SCAN had the right sign for 0 of 2 guests that mechanical tests find to strengthen NiAl's boundaries, or for 2 of 2 with the guest left where the cut finds it. No other compound was checked.", "doubts": ["Some of these results are doubtful; see the notes after them."], "with_the_guest_in_its_lowest_form_on_or_just_under_either_face": {"form": "1.3 Å beyond the outermost plane of a face that ends in Al and Ru, with one Ru site left empty on the other face", "r²SCAN": {"site_without_the_guest": {"neighbours": "5 Al at a mean 2.57 Å and 3 Ru at a mean 2.85 Å"}, "guest_to_neighbours_A": {"Ru": [2.28, 2.42], "Al": [2.3]}, "largest_move_of_the_host_A": 0.33, "guest_Bader_charge_e": -0.91, "change_in_work_function_eV": 0.16, "segregation_energy_eV": -4.22}, "change_in_work_of_separation_eV_per_guest": {"r²SCAN": -3.25, "PBEsol": -3.11, "RPBE": -3.07}, "at_this_coverage": {"r²SCAN": {"J_m2": -0.6, "percent_of_the_clean_work": -12.3}}, "agreement": "The methods agree on the sign. In r²SCAN, PBEsol and RPBE it lowers the work of separation of the boundary. They span 0.18 eV, or 6% of the largest."}, "with_the_guest_left_where_that_cut_finds_it": "the same form", "notes_on_the_results": {"doubts": ["In r²SCAN, on the faces, the cell without the guest is magnetic, which may be an artefact."]}}, "structure": {"about": "The lowest form at the boundary, relaxed in r²SCAN, in Å, from the guest outwards. The boundary is normal to z.", "cell": [[8.437, 5.167, 0.0], [-8.437, 5.167, 0.0], [0.0, 0.0, 27.069]], "atoms": "S 0.00 0.00 0.00; Ru -0.55 -0.03 2.27; Al 1.76 -1.08 1.26; Ru 1.52 1.58 1.08; Al 1.70 0.95 -1.51; Ru 1.48 -1.63 -1.25; Al -0.59 2.60 -0.23; Al -0.60 -2.71 -0.24; Al -0.59 -0.94 -2.71; Al -2.72 -0.99 1.15; Ru -0.56 1.68 -2.62; Al -2.74 0.88 -1.44; Ru -2.75 1.64 1.11; Ru -2.70 -1.72 -1.35; Al -0.58 2.54 2.48; Al -0.55 -2.62 2.49; Ru 3.67 0.02 -0.15; Ru 1.52 3.45 -1.34; Al 1.54 0.81 3.61; Ru 1.54 -3.58 1.12; Ru 1.52 -0.02 -3.80; Ru 1.57 -1.78 3.62; Ru -0.57 -3.48 -2.62; Ru 3.71 -0.03 2.44; Al 3.62 -2.58 -0.25; Al 3.65 2.58 -0.24; Ru -2.68 3.42 -1.34; Ru -2.67 -3.53 1.11; Al -2.66 0.83 3.61; Al 3.65 -0.88 -2.62; Al 1.56 4.17 1.12; Ru -2.68 -0.02 -3.80; Ru -4.76 0.02 -0.14; Ru -2.68 -1.75 3.58; Al 1.52 -2.59 -3.80; Al 1.56 2.57 -3.82; Ru 3.71 1.72 -2.66; Al -0.56 -0.92 4.81; Al -0.58 4.27 -2.63; Al 3.65 2.52 2.48; Ru -0.56 1.64 4.84; Al -0.57 0.80 -5.07; Ru 1.54 3.40 3.56; Al 3.68 -2.66 2.49; Al -2.69 2.56 -3.81; Al -2.65 -2.59 -3.84; Ru -4.79 -0.04 2.40; Ru -0.56 -1.78 -5.09; Al -4.81 -0.87 -2.64; Ru -2.66 3.43 3.59; Ru -4.83 1.72 -2.62; Al 5.75 -0.96 1.12; Al 5.77 0.84 -1.40; Ru -0.56 -3.51 4.87; Ru -0.57 3.38 -5.04; Al 3.66 -0.94 4.88; Ru 1.54 -0.06 6.05; Al 3.64 0.81 -5.06; Ru 3.65 1.64 4.86; Al -0.56 4.23 4.86; Ru 3.64 -1.77 -5.05; Al 1.55 -0.88 -6.26; Ru -2.67 -0.06 6.05; Ru 1.54 1.70 -6.26; Al -0.58 -4.37 -5.06; Al 1.54 2.53 6.03; Al 1.56 -2.64 6.06; Al -2.68 -0.88 -6.25; Al -4.78 -0.95 4.87; Al 5.79 0.85 3.64; Ru 5.75 -0.03 -3.82; Ru -4.77 1.64 4.87; Al -4.79 0.82 -5.05; Ru -2.68 1.69 -6.25; Al -2.66 2.53 6.04; Al -6.90 0.88 -1.40; Al -2.68 -2.63 6.04; Ru -4.78 -1.77 -5.06; Ru 1.54 -3.47 -6.25; Al -0.56 0.79 7.28; Ru -0.56 -1.79 7.27; Ru -0.57 -0.05 -7.49; Ru -2.68 -3.47 -6.26; Al -6.89 0.82 3.64; Ru 7.88 -0.03 -0.14; Ru -6.91 -0.02 -3.82; Al -0.57 2.53 -7.49; Al -0.57 -2.65 -7.52; Ru -0.56 3.37 7.28; Al 3.66 0.78 7.29; Ru 7.88 -0.03 2.38; Ru 3.65 -0.05 -7.49; Ru 3.66 -1.80 7.29; Ru 5.77 -0.06 6.05; Al -0.56 -4.38 7.29; Al 5.76 -0.89 -6.25; Al 1.54 -0.91 8.48; Al 3.65 2.53 -7.50; Al 3.65 -2.64 -7.50; Al -4.78 0.78 7.29; Ru 1.55 1.67 8.48; Al 1.54 0.83 -8.68; Ru -4.79 -0.05 -7.49; Ru -4.78 -1.80 7.29; Al -2.67 -0.91 8.48; Ru 1.54 -1.76 -8.68; Ru -2.67 1.67 8.48; Al -2.68 0.83 -8.68; Ru -6.89 -0.06 6.05; Ru -2.68 -1.76 -8.69; Ru 1.55 -3.49 8.49; Al -6.90 -0.88 -6.25; Ru 1.54 3.40 -8.68; Ru -2.67 -3.49 8.48; Ru -2.68 3.40 -8.68; Ru -0.56 -0.06 9.72; Al -0.57 -0.95 -9.90; Al -0.56 2.51 9.73; Al -0.56 -2.65 9.72; Ru -0.57 1.63 -9.96; Al 5.77 -0.91 8.48; Ru 3.65 -0.07 9.72; Al 5.76 0.83 -8.68; Ru -0.57 -3.54 -9.97; Al 3.65 -0.95 -9.90; Al 3.66 2.51 9.73; Al 3.66 -2.66 9.73; Ru 3.65 1.63 -9.96; Al -0.57 4.22 -9.90; Ru -4.78 -0.07 9.72; Ru 7.87 -0.06 -7.48; Al -6.89 -0.91 8.48; Al -4.79 -0.95 -9.90; Al 1.54 0.82 10.90; Al -6.90 0.83 -8.67; Ru 1.54 -1.77 10.91; Ru -4.79 1.63 -9.96; Al -2.67 0.82 10.91; Ru 1.55 -0.08 -11.16; Ru -2.67 -1.77 10.91; Al 1.54 2.52 -11.06; Al 1.55 -2.65 -11.06; Ru -2.67 -0.08 -11.16; Ru 1.54 3.39 10.91; Al -2.67 2.52 -11.06; Al -2.67 -2.65 -11.06; Ru -2.67 3.39 10.91; Al -0.56 -0.95 12.13; Ru -0.57 1.62 12.19; Al 5.76 0.82 10.91; Al -0.56 0.90 -12.42; Ru 7.87 -0.07 9.72; Ru -0.56 -1.70 -12.42; Ru 5.76 -0.08 -11.16; Al 3.65 -0.96 12.13; Ru -0.57 -3.54 12.19; Ru 3.65 1.62 12.20; Al -0.56 4.21 12.14; Ru -0.56 3.46 -12.42; Al -6.89 0.82 10.91; Al 3.65 0.90 -12.42; Ru 3.65 -1.70 -12.42; Al -4.78 -0.96 12.13; Ru -6.89 -0.08 -11.16; Al -0.56 -4.27 -12.42; Ru -4.78 1.62 12.20; Al -4.78 0.90 -12.42; Ru -4.78 -1.70 -12.42; Ru 1.55 -0.08 13.39; Al 1.54 2.52 13.29; Al 1.55 -2.65 13.29; Ru -2.67 -0.08 13.39; Al -2.67 2.52 13.29; Al -2.67 -2.65 13.29; Ru 5.76 -0.08 13.39; Ru -6.89 -0.08 13.39"}, "notes_on_the_results": {"doubts": ["In r²SCAN, at the boundary, the cell without the guest is magnetic, which may be an artefact."]}, "run_times": ["relaxations with the learned potential PET-MAD, which propose the guest's sites, 3 runs (128 to 176 atoms): 72 to 218 s each on 16 vCPUs (AMD EPYC, Intel Xeon).", "r²SCAN relaxation in our DFT code, 9 runs (128 to 176 atoms): 93 to 357 s each on 8 vCPUs (AMD EPYC).", "r²SCAN single point, with a search for lower electronic states, in our DFT code (128 atoms): 162 s on 16 vCPUs (AMD EPYC).", "r²SCAN single point, with a search for lower electronic states, in our DFT code, 2 runs (128 to 176 atoms): 33 to 86 s each on one H100.", "PBEsol stresses of the perfect crystal, for its lattice, in our DFT code (2 atoms): 5 s on 16 vCPUs (AMD EPYC).", "PBEsol single point, with a search for lower electronic states, in our DFT code (128 atoms): 56 s on 16 vCPUs (AMD EPYC).", "PBEsol single point, with a search for lower electronic states, in our DFT code, 5 runs (128 to 176 atoms): 17 to 40 s each on one H200.", "RPBE stresses of the perfect crystal, for its lattice, in our DFT code (2 atoms): 5 s on 16 vCPUs (AMD EPYC).", "RPBE single point, with a search for lower electronic states, in our DFT code (128 atoms): 146 s on 16 vCPUs (AMD EPYC).", "RPBE single point, with a search for lower electronic states, in our DFT code, 3 runs (128 to 176 atoms): 21 to 70 s each on one H100.", "r²SCAN single point, with a search for lower electronic states, in our DFT code, 5 runs (176 atoms): 77 to 101 s each on one H200.", "RPBE single point, with a search for lower electronic states, in our DFT code, 2 runs (176 atoms): 24 to 26 s each on one H200.", "r²SCAN relaxation in our DFT code, 5 runs (176 atoms): 25 to 45 s each on one H200."]}